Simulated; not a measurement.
{"formula": "Ta3Nb3Au", "space_group": "P-1", "property": "Mössbauer parameters", "of": {"nucleus": "197Au"}, "method": {"name": "r²SCAN", "program": "dft", "known_error": "Those of linear gold(I) were 11 to 38% too small, and those of square-planar gold(III) up to 1.9 mm/s off, most of all where the measured one is near zero."}, "notes": ["Spin–orbit coupling is left out, which can move the gradients at and beside Ta and Au. In our tests it moved some heavy elements' by next to nothing, and Bi's in Bi₂Se₃ by over half.", "The line was fitted to shifts from −1.47 to +2.45 mm/s, so one outside that range may be further off."], "values": {"sites": {"Au": {"isomer_shift_mm_per_s": null, "quadrupole_splitting_mm_per_s": 0.99, "Vzz_1e21_V_per_m2": 8.73, "asymmetry": 0.64, "Vzz_axis": "along its bonds to Au and Ta"}}}, "structure": {"cell": {"a": 5.729, "b": 7.118, "c": 7.191, "alpha": 118.2, "beta": 98.66, "gamma": 97.08}, "sites": [["Ta", "2i", 0.05, 0.2885, 0.4343], ["Ta", "2i", 0.2415, 0.9925, 0.9974], ["Ta", "2i", 0.3823, 0.1493, 0.7247], ["Nb", "2i", 0.1085, 0.8572, 0.2854], ["Nb", "2i", 0.177, 0.423, 0.1384], ["Nb", "2i", 0.3209, 0.5745, 0.8597], ["Au", "2i", 0.4576, 0.724, 0.5746]], "relaxed_in": "r²SCAN", "starting_structure": "a calculated one from the Alexandria database"}, "ground_state": {"method": "r²SCAN", "program": "dft", "energy_above_hull_meV_per_atom": 50, "magnetic_order": "none"}, "notes_on_the_results": {"notes": ["The parameters are for atoms at rest. Velocities are for the γ ray of 77.3 keV. The splitting has the sign of eQVzz, for the ground level's tabulated quadrupole moment Q of +547 mb (Stone, IAEA, INDC(NDS)-0833, 2021).", "At Au the isomer shift comes out as +4.07 mm/s.", "By Löwdin's projections in the DFT code, Au's d orbitals hold 9.43 electrons, and dxy + dx²−y² − (dxz + dyz)/2 − dz² is −0.03, with z along the axis of Vzz. These counts move charge from anions to cations, so they compare only between sites with like neighbours, and to about 0.03 electron. A positive imbalance makes Vzz more positive, but uneven p orbitals, which aren't counted, often outweigh it.", "The isomer shift is against a source in Pt, from the density at the nucleus by a straight line that is fitted to the measured shifts of 12 sites. It misses those by nearly a fifth of their range, so the shift isn't given as a value."]}, "run_times": {"this_property": ["r²SCAN single point with electric field gradients (14 atoms, 792 k-points): 2.2 min on 16 vCPUs (Intel Xeon).", "r²SCAN single point with electric field gradients on a coarser k-mesh as a check (14 atoms, 378 k-points): 94 s on 16 vCPUs (Intel Xeon).", "r²SCAN single point (14 atoms, 378 k-points): 59 s on 16 vCPUs (Intel Xeon).", "Together these used 75 vCPU-minutes."]}}